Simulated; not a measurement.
{"formula": "Co3Sn2", "space_group": "R-3m", "property": "orbital make-up of the electronic states", "method": {"name": "r²SCAN, with Löwdin's projections of the states", "program": "our DFT code", "known_error": "In our tests on 61 crystals, our DFT code and VASP agreed within 0.05 eV on a centre and 1 point on a share nine times in ten, but another choice of orbitals often changes a share by 10 to 60% of itself, and typically moves a centre by 0.1 eV, or by 0.3 for an early metal's d and 0.7 for a metal's p."}, "notes": ["Our DFT code projects the states on free atoms' orbitals, made orthogonal by Löwdin's method, and our own script averages over energy, so counts and shares are approximate.", "The values leave out spin–orbit coupling.", "The remaining notes are on the crystal's structure and ground state.", "r²SCAN puts the magnetic metals Cr, Fe and Co too low in energy beside many of their compounds, so one that has been made can seem unstable, most of all where that element is among its competing phases. r²SCAN puts grey tin, the reference for Sn, about 0.1 eV per atom too far below white tin, the metal (against the real difference in Mehl et al., arXiv:2010.07168). So a metal's formation energy can be about 0.1 eV too high for each Sn atom, as our fit to measured intermetallics also finds, with a wide scatter. That changes its energy above the hull only where elemental Sn is a competing phase.", "r²SCAN can give a metal moments that are too large, or that the real one lacks, and can choose the wrong order."], "caution": "The crystal's structure or ground state is in some doubt; see the notes after the results.", "values": {"filled_shells": null, "shares_at_the_fermi_level_percent": null}, "structure": {"cell": {"a": 5.304, "c": 19.404}, "sites": [["Co", "18h", 0.1627, 0.8373, 0.4462], ["Sn", "6c", 0, 0, 0.1055], ["Sn", "6c", 0, 0, 0.3331]], "relaxed_in": "r²SCAN", "starting_structure": "a guess, made by putting other elements into another crystal's structure, and relaxing or resizing it with learned potentials"}, "ground_state": {"method": "r²SCAN", "program": "our DFT code", "energy_above_hull_meV_per_atom": 111, "magnetic_order": "ferromagnetic", "kind_of_order_is_decided_in_this_method": false}, "notes_on_the_results": {"notes": ["A run for this analysis departs from the ground state's: the energy differs by over 25 meV per atom. So one of the two isn't converged, or they are in different states. For that reason its figures, which follow, don't count as the crystal's values. Filled states per atom, of the shells that this analysis covers, with their centre, and in brackets their mean energies around the 10% and the 90% mark: Co 3d, 7.9 electrons at −2.41 eV (−4.21 to −0.60); Sn 5s, 1.5 electrons at −8.02 eV (−10.55 to −3.17); Sn 5p, 2.9 electrons at −3.86 eV (−7.65 to −1.07). Energies are from the Fermi level, and states are counted down to −12 eV, or −17 for Sn 5s and Sn 5p. A shell may have gaps between its marks, and a little weight in a distant band can pull either one far out.", "A run for this analysis departs from the ground state's: the energy differs by over 25 meV per atom. So one of the two isn't converged, or they are in different states. For that reason its figures, which follow, don't count as the crystal's values. States at the Fermi level, per eV and per atom of each element: Co 3d 0.644, Sn 5s 0.023 and Sn 5p 0.101. So the states there are 85% Co 3d, 2% Sn 5s, 9% Sn 5p and 4% in other orbitals. All the states, of both spins, per eV and atom: 0.452 at the Fermi level. Below it they average 1.127 over 0.3 eV and 0.945 over 1.5 eV, and above it 1.310 and 0.770. Averaged over about 0.1 eV, the curve that gives those means has 1.145 at its own Fermi level, so the figures at the Fermi level depend much on how the states are smeared and sampled. Within 1.5 eV of the Fermi level, and averaged over about 0.1 eV, that density is highest (1.38) at +0.15 eV, and stays above half of that from −0.53 to +0.58 eV. It is lowest (0.41) at +1.15 eV.", "The remaining notes are on the crystal's structure and ground state.", "Another structure of this formula, one from the Materials Project in space group Pnma, lies 14 meV per atom below the crystal.", "The magnetic order is undecided, since the lowest states are too close to rank with confidence."]}, "run_times": {"this_property": ["Our DFT code, r²SCAN single point with density of states, 2 runs (10 atoms, 15×15×15 k-mesh for the density of states, spin-polarised): 80 s (8×8×8 k-mesh) and 3.0 min (12×12×12 k-mesh) on 16 vCPUs (AMD EPYC)."]}}